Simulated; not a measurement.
{"property": "segregation of a dopant, solute or vacancy to a planar fault", "host": "Cu", "host_structure": "fcc", "fault": "extrinsic stacking fault on (1 1 1)", "guest": "Hf on a site of Cu", "series": ["Guests on sites of Cu at the extrinsic stacking fault on (1 1 1) in fcc Cu"], "definition": "A segregation energy is that of the cell with the guest at a site, less that with it at the reference, 12.4 Å from the fault's middle. A negative one means that the fault binds the guest.", "method": "r²SCAN, with plane waves and PAW, in a fixed periodic cell of 156 sites, in which the faults lie 27 Å apart and the guest 8.8 Å from its images. The learned potential PET-MAD, which knows no charge, relaxed 15 starts, with the guest or its neighbours pushed off each site. r²SCAN relaxed every atom, from each ideal site, keeping each start's symmetry. The plane waves faded out smoothly about a cutoff of 450 eV, with Gaussian smearing of 0.2 eV, and energies are taken to zero width. It was relaxed on 4×4×1 k-points, and its energy is on 7×7×2. The DFT code's search for lower electronic states ran on each final structure, on the coarser mesh, and included magnetic ones. PBEsol and RPBE repeated the main sites as single points on r²SCAN's structures, at 360 and 360 eV. The structures were scaled by 0.997 for PBEsol and 1.027 for RPBE, which brings the pure host to that functional's own volume. There is no spin–orbit coupling, and no vibration or temperature. Neighbours are listed out to 3.08 Å, or to 1.22 times the nearest one's distance if that is more.", "known_errors": "No segregation energy has been checked directly. The changes that they imply in an intrinsic fault's energy missed their check against four measured alloys of Cu and Ag, with 5 to 10% of solute: all fell, as measured, but the median error was 75% (8 mJ/m²), and the three of Cu fell too far. Wider or longer cells, or denser k-meshes, moved the energies of ten substitutional solutes in nonmagnetic elemental metals by 0.005 eV (5%) on average, and at most by 0.02. Larger cells weren't tried in compounds. A search with three times the starts and no symmetry changed one of 13 cases drawn at random, none of them an interstitial, by over 0.01 eV. That was Ni in TiN, by 0.06, which can leave its site in several directions. A metal's expansion is an estimate, corrected by the finer mesh's stress and a guessed stiffness, and can differ by 0.05 Å from its relaxed structure's.", "segregation_energy_on_the_site_nearest_the_fault's_middle_eV": {"r2SCAN": -0.06, "PBEsol": -0.058, "RPBE": -0.048}, "agreement": "The methods agree on the sign. They span 0.012, or 22% of their mean size.", "sites": [{"height_ang": 0.0, "segregation_energy_eV": {"r2SCAN": -0.06, "PBEsol": -0.058, "RPBE": -0.048}, "r2SCAN": {"without_the_guest": {"stacking": "cubic", "neighbours_ang": "12 Cu at 2.529", "bader_charge_e": 0.0}, "neighbours_ang": "6 Cu at 2.608, 6 Cu at 2.631", "move_off_the_site_ang": 0.0, "bader_charge_e": 1.55, "segregation_on_the_coarser_mesh_eV": -0.03}}, {"height_ang": -2.07, "segregation_energy_eV": {"r2SCAN": -0.011, "PBEsol": -0.01, "RPBE": -0.008}, "r2SCAN": {"without_the_guest": {"stacking": "hexagonal", "neighbours_ang": "12 Cu at 2.530", "bader_charge_e": 0.0}, "neighbours_ang": "6 Cu at 2.609, 6 Cu at 2.637", "move_off_the_site_ang": 0.0, "bader_charge_e": 1.56, "segregation_on_the_coarser_mesh_eV": 0.034}}, {"height_ang": -4.14, "segregation_energy_eV": {"r2SCAN": -0.039}, "r2SCAN": {"without_the_guest": {"stacking": "cubic", "neighbours_ang": "9 Cu at 2.528, 3 Cu at 2.532", "bader_charge_e": 0.0}, "neighbours_ang": "6 Cu at 2.607, 3 Cu at 2.626, 3 Cu at 2.636", "move_off_the_site_ang": 0.01, "bader_charge_e": 1.55, "segregation_on_the_coarser_mesh_eV": -0.021}}, {"height_ang": -10.33, "segregation_energy_eV": {"r2SCAN": -0.002}, "r2SCAN": {"without_the_guest": {"stacking": "cubic", "neighbours_ang": "12 Cu at 2.528", "bader_charge_e": 0.0}, "neighbours_ang": "6 Cu at 2.607, 6 Cu at 2.631", "move_off_the_site_ang": 0.0, "bader_charge_e": 1.55, "segregation_on_the_coarser_mesh_eV": -0.003}}, {"height_ang": -12.39, "role": "the reference", "stands_at_eV": 0.0, "r2SCAN": {"without_the_guest": {"stacking": "cubic", "neighbours_ang": "12 Cu at 2.528", "bader_charge_e": 0.0}, "neighbours_ang": "6 Cu at 2.607, 6 Cu at 2.631", "move_off_the_site_ang": 0.0, "bader_charge_e": 1.55}}], "change_in_the_fault's_energy_for_each_percent_of_those_sites_mJ_per_m2": {"about": "It's an estimate for dilute guests spread at random, with no segregation. One part sums the energies on the 5 atomic planes of Cu nearest the fault, and is uncertain by about 0.7, from the reference alone. The other is from the fault's own stress, as each per cent changes the lattice by +0.316%, taken as alike along all axes.", "r2SCAN": -3.6, "its_parts": {"from_the_sites": -4.6, "from_the_lattice": 1.0}}, "relaxation_volume_at_the_reference_from_the_cell's_pressure_r2SCAN_ang3": 10.8, "clean_fault_r2SCAN": {"energy_mJ_per_m2": 52.7, "expansion_along_the_normal_ang": 0.01, "volume_for_each_site_ang3": 11.43}, "perfect_crystal_r2SCAN": {"space_group": "Fm-3m (225)", "unstrained_cell_to_which_the_indices_refer": {"a_ang": 3.576, "b_ang": 3.576, "c_ang": 3.576, "alpha": 90.0, "beta": 90.0, "gamma": 90.0}, "bulk_modulus_at_fixed_shape_and_sites_GPa": 162}, "structures_r2SCAN": {"about": "The atoms are those nearest the guest, in Å from it, with z along the fault's normal.", "cell_ang": [[7.585, -4.379, 0.0], [0.0, 8.759, 0.0], [0.0, 0.0, 26.848]], "at_a_height_of_0.0_ang": ["Hf 0.000 0.000 0.000", "Cu 1.304 2.258 0.000", "Cu 2.608 0.000 0.000", "Cu -1.304 -2.258 0.000", "Cu 1.304 -2.258 0.000", "Cu -2.608 0.000 0.000", "Cu -1.304 2.258 0.000", "Cu -1.313 -0.758 -2.151", "Cu 0.000 1.516 -2.151", "Cu -1.313 0.758 2.151", "Cu 1.313 -0.758 -2.151", "Cu 0.000 -1.516 2.151", "Cu 1.313 0.758 2.151", "Cu -2.508 -1.448 2.080", "Cu 2.508 1.448 -2.080", "Cu 2.508 -1.448 2.080", "Cu 0.000 -2.896 -2.080", "Cu 0.000 2.896 2.080", "Cu -2.508 1.448 -2.080", "Cu 0.000 0.000 -4.166", "Cu 0.000 0.000 4.166", "Cu 3.793 2.190 0.000", "Cu 0.000 4.379 0.000", "Cu 3.793 -2.190 0.000", "Cu -1.264 3.671 -2.086", "Cu -2.547 2.930 2.086", "Cu 2.547 -2.930 -2.086", "Cu 1.264 -3.671 2.086"], "at_the_reference": ["Hf 0.000 0.000 0.000", "Cu 1.303 2.258 0.000", "Cu 2.607 0.000 0.000", "Cu -1.304 -2.258 0.000", "Cu 1.304 -2.258 0.000", "Cu -2.607 0.000 0.000", "Cu -1.303 2.258 0.000", "Cu 1.308 0.755 -2.154", "Cu -1.308 -0.755 2.154", "Cu 1.308 -0.755 2.154", "Cu 0.000 -1.510 -2.154", "Cu 0.000 1.510 2.154", "Cu -1.308 0.755 -2.154", "Cu 2.509 1.449 2.071", "Cu -2.509 -1.449 -2.071", "Cu 0.000 -2.897 2.071", "Cu 2.509 -1.449 -2.071", "Cu -2.509 1.449 2.071", "Cu 0.000 2.897 -2.071", "Cu 3.792 2.190 0.000", "Cu 0.000 -4.379 0.000", "Cu -3.792 2.190 0.000", "Cu 2.549 -2.929 2.084", "Cu 1.262 -3.672 -2.085", "Cu -1.262 3.672 2.084", "Cu -2.549 2.929 -2.085", "Cu 1.265 0.730 4.172", "Cu 0.000 -1.460 4.172", "Cu -1.265 0.730 4.172", "Cu -1.265 -0.730 -4.173"]}, "run_times": ["r²SCAN relaxation of the perfect crystal, in the DFT code (1 atoms): 12 s on 8 vCPUs (AMD EPYC).", "r²SCAN relaxation of a fault, with single points of it and of the perfect crystal, in the DFT code (13 atoms): 270 s on 16 vCPUs (AMD EPYC).", "a search of a guest's sites and forms on the learned potential PET-MAD (156 atoms): 47 s on 16 vCPUs (Intel Xeon).", "r²SCAN runs of the wide cell without a guest, in the DFT code, 2 runs (156 atoms): 133 to 492 s each on 16 vCPUs (Intel Xeon).", "r²SCAN relaxation and single point of a guest at one site, in the DFT code, 5 runs (156 atoms): 1,365 to 3,372 s each on 16 vCPUs (AMD EPYC, Intel Xeon, Intel Xeon 6975P-C).", "PBEsol search for the perfect crystal's volume, in the DFT code (1 atoms): 4 s on 8 vCPUs (AMD EPYC).", "PBEsol single points on r²SCAN's structures, in the DFT code, 3 runs (156 atoms): 704 to 1,822 s each on 16 vCPUs (AMD EPYC 9755, Intel Xeon).", "RPBE search for the perfect crystal's volume, in the DFT code (1 atoms): 6 s on 8 vCPUs (AMD EPYC).", "RPBE single points on r²SCAN's structures, in the DFT code, 3 runs (156 atoms): 347 to 1,943 s each on 16 vCPUs (Intel Xeon)."]}